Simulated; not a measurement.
{"formula": "HoVO4", "space_group": "I4_1/amd", "property": "relaxed structure and ground state", "method": {"name": "optB88-vdW", "program": "VASP 6.6.1", "in_general": "The crystal is relaxed with density functional theory in VASP, a plane-wave PAW code, using optB88-vdW, a nonlocal van der Waals functional, with spin. DFT starts from a learned potential's guess (PET-MAD or PET-OMat) where that lies near the starting structure, and from the starting structure too where the guess goes far. A few collinear magnetic orders are tried wherever a moment survives, and the relaxation keeps the starting symmetry unless such an order lowers it. All this is at 0 K, for perfectly ordered crystals, without zero-point energy, spin–orbit coupling or a Hubbard U. VASP gives the energies, forces and stresses, and our own optimiser moves the atoms and the cell, with the stress corrected for the finite cutoff.", "caveats": ["Holding 4f in the core can leave false steps in formation energy against La and Lu, which keep it in the valence. We haven't measured them in optB88-vdW. A frozen 4f shell overstates the lanthanides' contraction. In our r²SCAN tests against measured cells, insulators' volumes were typically 2% too large with Pr or Nd and 1 to 2% too small with Dy to Tm, against 0.5% too large with Y, La or Lu.", "Our PAW files hold the 4f electrons of Ho in the core, as those of a trivalent ion, so its 4f moments and levels are left out unless a method treats that shell by name."]}, "notes": ["Ho is calculated as trivalent, with its 4f electrons held in the core, so their moment and levels are left out.", "Holding 4f in the core can leave false steps in formation energy against La and Lu, which keep it in the valence. We haven't measured them in optB88-vdW. A frozen 4f shell overstates the lanthanides' contraction. In our r²SCAN tests against measured cells, insulators' volumes were typically 2% too large with Pr or Nd and 1 to 2% too small with Dy to Tm, against 0.5% too large with Y, La or Lu."], "values": {"volume_Å3_per_atom": 13.3, "density_g_per_cm3": 5.82, "formation_energy_eV_per_atom": -3.308, "band_gap_eV": 2.87, "least_direct_gap_eV": 2.87, "magnetic_order_without_4f_moments": "none"}, "structure": {"origin_choice": 2, "cell": {"a": 7.125, "c": 6.287}, "sites": [["Ho", "4a", 0, 0.75, 0.125], ["V", "4b", 0, 0.25, 0.375], ["O", "16h", 0, 0.0647, 0.2002]], "relaxed_in": "optB88-vdW", "starting_structure": "a measured one from the Crystallography Open Database", "before_relaxation": {"space_group": "I4_1/amd", "origin_choice": 2, "cell": {"a": 7.121, "c": 6.293}, "sites": [["Ho", "4a", 0, 0.75, 0.125], ["V", "4b", 0, 0.25, 0.375], ["O", "16h", 0, 0.064, 0.203]]}}, "measured": ["Measured at an unlisted temperature: a = 7.121 Å and c = 6.293 Å (Fuess and Kallel, Journal of Solid State Chemistry 5, 11, 1972; COD 1526061). The relaxed volume is the same. In the measured cell, the relaxed fractional coordinates put every atom within 0.02 Å of its measured place."], "notes_on_the_results": {"notes": ["Relaxed HoVO₄: space group I4_1/amd, 12 atoms in the primitive cell, 13.30 Å³ per atom, 5.82 g/cm³", "Neighbours: Ho has 8 O (4 at 2.29 and 4 at 2.43 Å) [distorted HoO₈ triangular dodecahedron]. V has 4 O at 1.72 Å [VO₄ tetrahedron, angles 100 to 114°]. O has 1 V at 1.72 Å and 2 Ho at 2.29 and 2.43 Å. The shortest Ho–V distance is 3.14 Å, Ho–Ho 3.89 Å and V–V 3.89 Å.", "Formation energy: −3.308 eV per atom, from hcp Ho (space group P6_3/mmc), bcc V (space group Im-3m) and O₂ molecules.", "Magnetism: no moments survive from a start with parallel spins. Ho's 4f moment is left out, since its 4f electrons are held in the core.", "Band gap (optB88-vdW): 2.87 eV, direct, at Γ."]}, "run_times": {"this_calculation": ["VASP, optB88-vdW single point, 2 runs (12 atoms): 60 s (3×3×3 k-mesh, spin-polarised, light settings) and 1.9 min (5×5×5 k-mesh) on 16 vCPUs.", "The learned potential PET-OMat, finite-difference Hessian to precondition DFT's relaxation (12 atoms): 12 s on 4 vCPUs (AMD EPYC).", "VASP, optB88-vdW relaxation (12 atoms, 3×3×3 k-mesh, 3 steps): 81 s on 16 vCPUs (AMD EPYC).", "VASP, optB88-vdW single point with band energies (12 atoms, 4×4×4 k-mesh, bands at 79 k-points): 3.2 min on 16 vCPUs (AMD EPYC).", "Together these used 2.0 vCPU-hours."]}}